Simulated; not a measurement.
{"formula": "AgCu(SeO4)2", "space_group": "P-1", "property": "lattice thermal conductivity", "of": {"temperature_K": 300}, "method": {"name": "the phonons' Boltzmann equation with three-phonon, four-phonon and isotope scattering but none by spins, and wave-like tunnelling between branches, on forces from r²SCAN", "program": "The DFT code, phono3py 4.13 and FourPhonon 1.3, with our own scripts for the force constants", "known_error": "In our test of r²SCAN near 300 K on 44 crystals that are bonded in three dimensions, it lay typically 13% above single crystals' measured values and 50% above polycrystals', and one in ten was off by a factor of 2. None of those was a metal or a magnet, or held hydrogen."}, "notes": ["Ag and Cu are ordered here on sites with like surroundings, over which a real sample may mix them at random. The conductivity is the ordered model's. Scattering by disorder is left out, so the disordered alloy's may be several times lower, above all where it mixes unlike masses.", "The conductivity is a mean over directions, for the perfect lattice as it is at 0 K, whether or not that survives to this temperature.", "The force constants were fitted to the forces in 34 randomly displaced supercells, with Born charges found by perturbation theory with PBEsol+U, on the crystal as relaxed in that, with a U of 5 eV on Ag and 7 eV on Cu.", "The strongest bonds set the cubic forces' share, which says little of a loosely held atom.", "The carriers' medians are weighted by the heat that each mode carries, and that of the free path needn't be the product of the other two. These medians follow whichever modes still carry the heat, so more scattering can raise them.", "The carriers' speed along a direction is only its part that way, and the figures that name no direction are of the mean.", "Branches are counted from the lowest at each wavevector.", "The phonons' mesh has 693 wavevectors, and a listed mode's share of the heat is that of all its equivalent wavevectors together. The modes nearest Γ also stand for the longer waves that the mesh misses, so their shares, and those of the lowest frequencies, depend on the mesh. The four-phonon rates are sampled at random, so the lifetime and share of a mode that is scattered mostly that way can be far off.", "Tunnelling between branches is in the conductivity, and is left out of the shares of the heat and of the medians.", "An element's sites are numbered in the order in which the structure lists them.", "The heat capacity and the diffusivity too are the vibrations' alone.", "Wavevectors q are in the reciprocal axes of the conventional cell.", "The remaining notes are on the crystal's structure and ground state.", "r²SCAN binds monovalent Cu in oxides too weakly against divalent Cu and the metal, by about 0.1 eV for each Cu atom in our test against measurement. So it makes Cu₂O unstable against CuO and Cu, though the real one is stable.", "r²SCAN can choose the wrong magnetic order, or give one to a crystal that really has none."], "caution": "Some of these results are doubtful; see the notes after them.", "values": {"conductivity_W_per_m_K": 2.8, "conductivity_by_axis_W_per_m_K": {"a": 3.0, "b": 2.6, "c": 2.4}, "principal_conductivities_W_per_m_K": [1.5, 2.6, 4.4], "isotopically_pure_conductivity_W_per_m_K": 2.8, "conductivity_in_100_nm_grains_W_per_m_K": 2.2, "conductivity_by_axis_within_one_100_nm_grain_W_per_m_K": {"a": 2.4, "b": 2.1, "c": 1.9}, "frequency_below_which_heat_is_carried_in_100_nm_grains_cm-1": {"50%": 59, "90%": 191}, "percent_of_heat_by_the_lowest_three_branches_in_100_nm_grains": 64, "lattice_thermal_diffusivity_mm2_per_s": 1.2, "isochoric_heat_capacity_MJ_per_m3_K": 2.34, "heat_carriers": {"median_free_path_nm": 15, "median_speed_km_per_s": 2.3, "median_lifetime_ps": 6.5, "percent_of_heat_capacity_that_carries_half_the_heat": 1.1}, "heat_carriers_along_the_best_direction": {"median_speed_km_per_s": 2.1, "median_lifetime_ps": 6.8, "percent_of_heat_capacity_that_carries_half_the_heat": 0.63}, "heat_carriers_along_the_worst_direction": {"median_speed_km_per_s": 1.2, "median_lifetime_ps": 5.1, "percent_of_heat_capacity_that_carries_half_the_heat": 1.1}, "frequency_below_which_heat_is_carried_cm-1": {"50%": 51, "90%": 164}, "percent_of_heat_by_frequency_cm-1": {"0 to 25": 13, "25 to 50": 37, "50 to 75": 21, "75 to 100": 8, "100 to 125": 5, "125 to 150": 5, "150 to 175": 3, "175 to 200": 2, "200 to 225": 2, "225 to 250": 1, "over 250": 5}, "percent_of_heat_by_branch": {"1": 19, "2": 26, "3": 27, "4": 4, "5": 3, "6": 3, "7 to 36": 19}, "modes_that_carry_the_most_heat": [{"branch": 3, "at": "q = (0, 0, 1/7)", "equivalent_wavevectors": 2, "frequency_cm-1": 27, "speed_km_per_s": 4.9, "lifetime_ps": 36, "percent_of_heat": 4.6}, {"branch": 3, "at": "q = (1/11, 0, 0)", "equivalent_wavevectors": 2, "frequency_cm-1": 34, "speed_km_per_s": 5.3, "lifetime_ps": 24, "percent_of_heat": 3.3}, {"branch": 3, "at": "q = (1/11, −1/9, 0)", "equivalent_wavevectors": 2, "frequency_cm-1": 33, "speed_km_per_s": 4.1, "lifetime_ps": 25, "percent_of_heat": 2.5}, {"branch": 2, "at": "q = (1/11, −1/9, 0)", "equivalent_wavevectors": 2, "frequency_cm-1": 25, "speed_km_per_s": 3.3, "lifetime_ps": 40, "percent_of_heat": 2.5}, {"branch": 3, "at": "q = (0, 1/9, 0)", "equivalent_wavevectors": 2, "frequency_cm-1": 39, "speed_km_per_s": 5.3, "lifetime_ps": 13, "percent_of_heat": 2.1}, {"branch": 2, "at": "q = (0, 0, 1/7)", "equivalent_wavevectors": 2, "frequency_cm-1": 19, "speed_km_per_s": 3.0, "lifetime_ps": 25, "percent_of_heat": 1.2}, {"branch": 3, "at": "q = (1/11, 0, 1/7)", "equivalent_wavevectors": 2, "frequency_cm-1": 54, "speed_km_per_s": 5.2, "lifetime_ps": 10, "percent_of_heat": 1.2}, {"branch": 3, "at": "q = (−1/11, 1/9, 1/7)", "equivalent_wavevectors": 2, "frequency_cm-1": 45, "speed_km_per_s": 4.6, "lifetime_ps": 11, "percent_of_heat": 1.1}], "heat_capacity_weighted_anharmonic_linewidth_percent_of_frequency": 3.4, "cubic_forces_at_classical_thermal_displacements_percent_of_harmonic": 17, "four_phonon_percent_of_heat_carrying_phonons_scattering": 18, "tunnelling_percent_of_conductivity": 12}, "structure": {"cell": {"a": 4.882, "b": 4.968, "c": 7.084, "alpha": 94.58, "beta": 93.3, "gamma": 110.44}, "sites": [["Ag", "1a", 0, 0, 0], ["Cu", "1b", 0, 0, 0.5], ["Se", "2i", 0.3517, 0.6461, 0.2689], ["O", "2i", 0.2145, 0.2861, 0.2556], ["O", "2i", 0.2388, 0.7664, 0.4607], ["O", "2i", 0.2675, 0.748, 0.0651], ["O", "2i", 0.2848, 0.252, 0.706]], "relaxed_in": "r²SCAN", "starting_structure": "a calculated one, made by putting other elements into a structure from the Materials Project or the Crystallography Open Database and relaxing it with the learned potential PET-OMat"}, "ground_state": {"method": "r²SCAN", "program": "dft", "energy_above_hull_meV_per_atom": 12, "magnetic_order": "antiferromagnetic"}, "notes_on_the_results": {"notes": ["Those differ slightly, which adds to the error of any difference between the runs, and can by itself fail a check.", "The direction of the lowest principal value lies 32° from c.", "The forces are those of the antiferromagnetic state that was calculated, at 0 K. Its spins then have less symmetry than the crystal, so the fit averages the force constants over their domains, and misses the harmonic forces by 0.8%. Heat that the spins carry is left out, and so is their scattering of phonons. That scattering would lower the lattice's part, above all where the spins are disordered. In our test at 300 K, MnF₂, MnO and MnTe, and NiO and Fe₂O₃ with a U, came out at 0.7 to 1.4 times their measured conductivities, but Cr₂O₃ at 3.4 times.", "The conductivity would be 24% higher without four-phonon scattering, and 1% lower in the relaxation-time approximation.", "Our own correction for the longest sound waves, which phono3py's mesh samples poorly, gives 12% of the conductivity.", "The grains' walls are taken to scatter every phonon. The conductivity in grains includes 0.34 W/(m K) of tunnelling, which was calculated again with the walls' scattering added to the modes' widths. The values by axis within one grain include tunnelling.", "Tunnelling isn't calculated again for the mean values without four-phonon scattering and with one isotope of each element, but is held at 0.34 W/(m K).", "By the fitted force constants, the lowest optical mode at Γ is 80 cm⁻¹, with 66% of its kinetic energy on Ag and 21% on O (13% on O3); and the lowest mode of the waves that double the cell, at q = (1/2, 1/2, 0), is 47 cm⁻¹, with 60% of its kinetic energy on Ag, 19% on O and 13% on Cu. A mode can be low because its atoms are heavy, so these shares needn't show which atom is held most loosely.", "A separate calculation of its harmonic spectrum, by frozen waves, found no imaginary mode at its own wavevectors.", "The remaining notes are on the crystal's structure and ground state.", "The crystal's relaxation began in space group C2/m with 12 atoms in the primitive cell, and didn't keep that symmetry.", "Against the structure on which the magnetic orders were first compared, the lowest one's relaxation strains the crystal by up to 7.3% and shifts atoms by up to 0.24 Å.", "Without a U, the gap in r²SCAN of a compound with moments on an open d shell can be several times too narrow."]}, "run_times": {"this_property": ["Drawing of randomly displaced supercells: 5 s on 4 vCPUs (Intel Xeon).", "r²SCAN single point, 32 runs (spin-polarised): from 3.0 min (144 atoms, 12 k-points) to 17 min (240 atoms, 20 k-points) on 16 vCPUs (AMD EPYC), summing to 3.7 h.", "r²SCAN single point, 7 runs (spin-polarised): from 27 min (192 atoms, 12 k-points) to 2.9 h (240 atoms, 12 k-points) on 32 vCPUs, summing to 8.6 h.", "r²SCAN single point (144 atoms, 12 k-points, spin-polarised): 52 min on 16 vCPUs (AMD EPYC).", "PBEsol+U single point, 4 runs (48 atoms, spin-polarised): from 20 s (16 k-points) to 78 s (96 k-points) on 16 vCPUs (AMD EPYC), summing to 2.8 min.", "PBEsol+U search for the lowest filling of the orbitals (48 atoms, 6 k-points, spin-polarised, light settings): 2.2 min on 16 vCPUs (AMD EPYC).", "PBEsol+U relaxation (48 atoms, 32 k-points, spin-polarised, 6 steps): 54 s on 16 vCPUs (AMD EPYC).", "PBEsol+U single point with band energies, 3 runs (48 atoms, 64 k-points, spin-polarised): from 53 s (bands at 15 k-points) to 2.5 min (bands at 131 k-points) on 16 vCPUs (AMD EPYC), summing to 4.6 min.", "PBEsol+U DFPT permittivity and Born charges with their ground state (48 atoms, 64 k-points, further k-points of its own for the field's response, spin-polarised): 5.5 min on 16 vCPUs (AMD EPYC).", "phono3py and FourPhonon, phonon Boltzmann transport with three-phonon scattering and randomly sampled four-phonon processes, after a fit of force constants to given forces (12 atoms, 693 three-phonon q-points): 9.3 min on 16 vCPUs (AMD EPYC).", "Together these used 355 vCPU-hours."]}}